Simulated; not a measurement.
{"material": "amorphous InGaZnO₄", "defect": "C in place of Zn", "method": "These results are calculated by density functional theory, in the hybrid HSE06 unless a key names another functional. The film is modelled by 6 periodic cells, with no surface, which were chosen from 8 for a low energy and a wide gap. First the learned potential PET-MAD-S 1.6 quenched them from the melt at about 60 K/ps, with springs to keep hot anions from pairing. r²SCAN then aged each by keeping whichever of over 100 local disturbances lowered it, and r²SCAN+rVV10 relaxed it to zero stress. Plain r²SCAN then relaxed its atoms once more. Each site is a random Zn atom of a cell. The film only relaxes about the defect, and isn't melted or annealed with it, so an impurity that was there during growth may be bonded otherwise. Our plane-wave PAW DFT code relaxed each charge at fixed volume and spin, first in r²SCAN (500 eV) from distorted starts and from the neighbouring charges' structures, and then in HSE06 (450 eV) from the best of those, at the k-point (¼, ¼, ¼), with Γ too for the band edges. Spin–orbit coupling and zero-point motion are left out. Charged cells have Kumagai and Oba's correction, and vertical levels that of Gake et al., both in our own code, with the film's dielectric constants from perturbation theory in r²SCAN, at Γ in one to three of its cells. A carrier that is trapped away from the defect gets a point charge of its own, even in a neutral cell. Where such a neutral has one pair and no spin, the defect's point charge is shifted by the dipole of the ions' moves. With a distant carrier the correction is rough, and can be off by more than the error stated below.", "known_error": "In our tests, mostly on vacancies, H and main-group guests in oxides and nitrides, a site's thermodynamic level in HSE06 moved by 0.05 eV in VASP at the same structures (root mean square), by 0.2 in a cell four times as large, and by 0.2 with 60% more starts, which moved a mean of six sites by 0.1. Most hardly moved, and a few by 1 eV or more. Those starts moved HSE06's vertical levels by 0.4 eV, and formation energies in both HSE06 and r²SCAN by 0.2, apart from two sites in Si₃N₄. Where we compared them, HSE06's gaps of such cells lay from about 1.5 eV under measured ones (SiO₂ and AlN) to about 1 over (Nb₂O₅), so whether a level near an edge is in a real film's gap isn't settled.", "check_against_measurements": "In HSE06, eleven vertical levels in amorphous oxides were 0.9 eV from measured absorption, photoemission and detrapping energies (root mean square), which misses our bar of 0.6, though an absorption also has the attraction that these leave out. The error in a change was 1.2 eV, against 2.1 for predicting none. HSE06's thermodynamic levels in two silicate glasses failed against redox potentials in melts: under 80% of pairs were in order, and changes were worse than predicting none. A melt compensates each charge and these cells don't, and the errors follow the defect's charge, by about 1 eV for each unit.", "definitions": "A level is the Fermi level at which two relaxed charges are equal in energy, whatever barrier lies between them. A vertical level keeps the atoms of its first charge, and has no attraction between electron and hole. Each method's edges are its own highest filled and lowest empty levels of the same cell with nothing added. They can be tail states, and they and the film's own traps can lie on the miscoordinated atoms that a fast quench leaves. U is the level at which a charge gains an electron less that at which it loses one. It is given only at sites where every carrier is on or beside the defect, and the spin on the C changes in both steps with no bond between anions made or broken, so its mean needn't be the difference of the mean levels. A carrier counts as spread if under about half of it lies in a sphere of 15 atoms' volume. So small a cell can't hold a shallow, hydrogen-like state. A state with no unpaired electron is spin-restricted. Each method has its own state of each charge, which is the lowest that it found before any correction, except that one with a spread carrier has to be 0.7 eV lower to count, and one with a carrier trapped elsewhere 0.5 eV. Charges that weren't tried can be lower, as the film itself can trap further carriers. A bond is any contact within 0.45 Å of the covalent radii's sum that no third atom bridges at over 80°. But two cations, or two anions, that have two N or O neighbours in common count as bonded only if they share a filled orbital near the gap. Formation energies have the Fermi level at the method's own valence edge, and exchange atoms with graphite and hcp Zn. They leave out what the glass itself gained, where undoing the defect shows a gain. If the C held all the change, its formal valence would be the charge plus 2.", "charges_tried": ["+2", "+1", "0", "−1"], "sites": 6, "levels": [{"charges": "+2/+1", "above_valence_edge_in_hse06_ev": null, "below_conduction_edge_in_hse06_ev": null, "above_valence_edge_by_site_in_hse06_ev": [null, null, null, null, null, null], "notes_on_hse06": ["At all 6 sites there is no value, as a carrier is spread over the cell at charge +1."]}, {"charges": "+1/0", "above_valence_edge_in_hse06_ev": null, "below_conduction_edge_in_hse06_ev": null, "above_valence_edge_by_site_in_hse06_ev": [null, null, null, null, null, null], "notes_on_hse06": ["At 5 of the 6 sites there is no value, as a carrier is spread over the cell at charge +1.", "At 1 of the 6 sites there is no value, as a carrier is spread over the cell at charge +1 and 0."]}, {"charges": "0/−1", "above_valence_edge_in_hse06_ev": null, "below_conduction_edge_in_hse06_ev": null, "above_valence_edge_by_site_in_hse06_ev": [null, null, null, null, null, null], "notes_on_hse06": ["At 5 of the 6 sites there is no value, as a carrier is spread over the cell at charge −1.", "At 1 of the 6 sites there is no value, as a carrier is spread over the cell at charge 0 and −1."]}, {"charges": "+2/0", "above_valence_edge_in_hse06_ev": {"mean": 3.07, "standard_deviation": 0.18, "sites": 5}, "below_conduction_edge_in_hse06_ev": {"mean": -0.4, "standard_deviation": 0.15, "sites": 5}, "above_valence_edge_by_site_in_hse06_ev": [2.97, 3.05, 3.06, null, 2.9, 3.37], "above_valence_edge_where_all_carriers_are_on_or_beside_the_defect_in_hse06_ev": {"mean": 3.07, "standard_deviation": 0.21, "sites": 4}, "above_valence_edge_in_r2scan_ev": {"mean": 2.02, "standard_deviation": 0.09, "sites": 4}, "notes_on_hse06": ["At 5 of the 6 sites it lies above the conduction edge, so charge 0 is at best metastable.", "At 1 of the 6 sites a carrier lies mainly on the film's atoms beyond the defect's first neighbours at charge 0, in a trap that the film has anyway or that the defect made.", "At 1 of the 6 sites there is no value, as a carrier is spread over the cell at charge 0."]}], "vertical_levels": [{"from_charge": "0", "to_charge": "+1", "above_valence_edge_in_hse06_ev": {"mean": 0.17, "standard_deviation": 0.15, "sites": 3}, "below_conduction_edge_in_hse06_ev": {"mean": 2.55, "standard_deviation": 0.09, "sites": 3}, "above_valence_edge_by_site_in_hse06_ev": [0.32, 0.03, null, null, null, 0.15], "notes_on_hse06": ["At 3 of the 6 sites there is no value, as a carrier lay away from the defect, the orbital nearest the gap wasn't the defect's, the changed state wasn't found on it, or a calculation failed. Any mean leaves such sites out."]}], "states_in_hse06": [{"charge": "+2", "sites_where_it_is_the_lowest_of_the_charges_tried_somewhere_in_the_gap": 6, "sites_by_unpaired_electrons": {"0": 6}, "bonds_of_the_added_C": {"O": {"mean_number": 3.2, "mean_length_angstrom": 1.31}}, "formation_energy_in_r2scan_ev": {"mean": -1.09, "standard_deviation": 0.67, "sites": 6}}, {"charge": "+1", "sites_by_where_its_carriers_lie": {"some spread over the cell": 6}, "sites_where_it_is_the_lowest_of_the_charges_tried_somewhere_in_the_gap": 0}, {"charge": "0", "sites_by_where_its_carriers_lie": {"on or beside the defect": 4, "some trapped elsewhere in the film": 1, "some spread over the cell": 1}, "sites_where_it_is_the_lowest_of_the_charges_tried_somewhere_in_the_gap": 0, "sites_by_unpaired_electrons": {"0": 5}, "the_guests_spin_and_bonds_are_of": "the 4 of these sites with no carrier elsewhere", "bonds_of_the_added_C": {"O": {"mean_number": 2.0, "mean_length_angstrom": 1.28}, "Zn": {"mean_number": 0.5, "mean_length_angstrom": 2.01}, "In": {"mean_number": 0.2, "mean_length_angstrom": 2.21}, "Ga": {"mean_number": 0.2, "mean_length_angstrom": 2.0}}, "formation_energy_in_r2scan_ev": {"mean": 3.26, "standard_deviation": 0.33, "sites": 4}}, {"charge": "−1", "sites_by_where_its_carriers_lie": {"some spread over the cell": 6}, "sites_where_it_is_the_lowest_of_the_charges_tried_somewhere_in_the_gap": 0}], "film": {"cells": 6, "atoms_in_a_cell": {"Ga": 15, "In": 15, "O": 60, "Zn": 15}, "atoms_of_all_its_cells_by_number_of_bonds_in_r2scan": {"Ga": {"4": 48, "5": 37, "6": 5}, "In": {"5": 43, "6": 47}, "O": {"2": 1, "3": 147, "4": 210, "5": 2}, "Zn": {"3": 1, "4": 60, "5": 28, "6": 1}}, "density_in_r2scan_rvv10_g_per_cm3": 6.09, "static_dielectric_constant_in_r2scan": 12.78, "electronic_dielectric_constant_in_r2scan": 4.14, "gap_in_hse06_ev": 2.69, "gap_in_r2scan_ev": 1.5, "cells_found_to_trap_one_hole_stably_with_nothing_added_in_hse06": "6 of 6", "level_of_that_hole_above_valence_edge_in_hse06_ev": {"mean": 0.62, "standard_deviation": 0.11, "sites": 6}, "cells_found_to_trap_one_electron_stably_with_nothing_added_in_hse06": "0 of 6"}, "run_times": ["a batch of r²SCAN relaxations in our DFT code, 124 runs (105 atoms): 16 to 1,354 s each on 16 vCPUs (AMD EPYC, Intel Xeon).", "a batch of r²SCAN single points in our DFT code, 6 runs (105 atoms): 10 to 14 s each on 16 vCPUs (AMD EPYC).", "a batch of HSE06 relaxations in our DFT code, 42 runs (105 atoms): 92 to 890 s each on 16 vCPUs (AMD EPYC).", "a batch of HSE06 single points in our DFT code, 9 runs (105 atoms): 35 to 363 s each on 16 vCPUs (AMD EPYC, Intel Xeon)."]}